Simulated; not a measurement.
{"formula": "Mg14SnSb", "space_group": "P-6m2", "property": "orbital make-up of the electronic states", "method": {"name": "r²SCAN, with Löwdin's projections of the states", "program": "our DFT code", "known_error": "In our tests on 61 crystals, our DFT code and VASP agreed within 0.05 eV on a centre and 1 point on a share nine times in ten, but another choice of orbitals often changes a share by 10 to 60% of itself, and typically moves a centre by 0.1 eV, or by 0.3 for an early metal's d and 0.7 for a metal's p."}, "notes": ["Our DFT code projects the states on free atoms' orbitals, made orthogonal by Löwdin's method, and our own script averages over energy, so counts and shares are approximate.", "A shell's centre is the mean energy of the middle 80% of its filled states, over all its element's atoms, and its marks are the means around their 10% and 90% points. Its count includes its share of the bonds, so a formally empty shell has one too.", "Energies are from the Fermi level, and states are counted down to −17 eV. A shell may have gaps between its marks, so its centre is a mean and needn't be a level. Weight in a distant band can pull a mark far out, and the centre too.", "Densities of states are of both spins, and are converged to about 5%, except beside narrow peaks and in dips. Those at the Fermi level are averaged over about 0.1 eV, so beside a steep edge they take in its tail.", "These states are calculated without spin–orbit coupling, which would split Sb 5p and Sn 5p."], "caution": "Some of these results are doubtful; see the notes after them.", "structure": {"cell": {"a": 6.335, "c": 10.385}, "sites": [["Mg", "2g", 0, 0, 0.2501], ["Mg", "3j", 0.8338, 0.1662, 0], ["Mg", "3k", 0.8341, 0.1659, 0.5], ["Mg", "6n", 0.5019, 0.4981, 0.249], ["Sn", "1c", "1/3", "2/3", 0], ["Sb", "1d", "1/3", "2/3", 0.5]], "relaxed_in": "r²SCAN", "starting_structure": "a calculated one from the Alexandria database"}, "values": {"filled_shells": {"Sn 5s": {"electrons_per_atom": 1.9, "centre_eV": -7.52, "lower_mark_eV": -8.7, "upper_mark_eV": -2.8}, "Sn 5p": {"electrons_per_atom": 4.1, "centre_eV": -2.97, "lower_mark_eV": -5.3, "upper_mark_eV": -0.7}, "Sb 5s": {"electrons_per_atom": 1.9, "centre_eV": -9.76, "lower_mark_eV": -10.4, "upper_mark_eV": -4.3}, "Sb 5p": {"electrons_per_atom": 4.7, "centre_eV": -3.43, "lower_mark_eV": -5.6, "upper_mark_eV": -1.0}}, "states_at_the_fermi_level_per_eV_per_atom": 0.38, "mean_states_per_eV_per_atom_in_ranges_from_the_fermi_level": {"−1.5 to 0 eV": 0.37, "−0.3 to 0 eV": 0.36, "0 to 0.3 eV": 0.36, "0 to 1.5 eV": 0.42}, "shares_at_the_fermi_level_percent": {"Sn 5p": 10, "Sb 5p": 5, "Sn 5s": 1, "the rest": 85}, "states_at_the_fermi_level_per_eV_per_atom_of_its_element": {"Sn 5s": 0.031, "Sn 5p": 0.6, "Sb 5s": 0.016, "Sb 5p": 0.3}}, "ground_state": {"method": "r²SCAN", "program": "our DFT code", "energy_above_hull_meV_per_atom": 74, "magnetic_order": "none"}, "notes_on_the_results": {"notes": ["Within 1.5 eV of the Fermi level the density of states, per eV and atom and averaged over about 0.1 eV, is highest (0.48) at +1.45 eV. Within 1.5 eV of the Fermi level it is lowest (0.33) at −0.55 eV.", "The rest of the states lies in shells that aren't named, such as most elements' outer s, or in no orbital, as between the atoms. At the Fermi level it is so large that the named shells are a poor description. Most metals' empty p shells aren't projected on, so their neighbours' counts and shares take in part of that weight.", "The remaining notes are on the crystal's structure and ground state.", "Learned potentials relaxed some other structures of this formula and put them higher, and DFT didn't calculate them, so one may still be lower."]}, "run_times": {"this_property": ["Our DFT code, r²SCAN single point with density of states (16 atoms, 196 k-points, 1,008-point k-mesh for the density of states): 36 s on 16 vCPUs (AMD EPYC)."]}}